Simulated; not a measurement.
{"material": "amorphous ZrO₂", "defect": "interstitial Al", "method": "These results are calculated by density functional theory, in the hybrid HSE06 unless a key names another functional. The film is modelled by 6 periodic cells, with no surface, which were chosen from 12 for a low energy and a wide gap. First the learned potential PET-MAD-S 1.6 quenched them from the melt at about 70 K/ps, with springs to keep hot anions from pairing. r²SCAN then aged each by keeping whichever of over 100 local disturbances lowered it, and r²SCAN+rVV10 relaxed it to zero stress. Plain r²SCAN then relaxed its atoms once more. Each site is a random hollow of a cell. The film only relaxes about the defect, and isn't melted or annealed with it, so an impurity that was there during growth may be bonded otherwise. The search can move the defect by a bond or more, and to another place at each charge. Our plane-wave PAW DFT code relaxed each charge at fixed volume and spin, first in r²SCAN (500 eV) from distorted starts and from the neighbouring charges' structures, and then in HSE06 (450 eV) from the best of those, at Γ. Spin–orbit coupling and zero-point motion are left out. Charged cells have Kumagai and Oba's correction, and vertical levels that of Gake et al., both in our own code, with the film's dielectric constants from perturbation theory in r²SCAN, at Γ in one to three of its cells.", "known_error": "In our tests, mostly on vacancies, H and main-group guests in oxides and nitrides, a site's thermodynamic level in HSE06 moved by 0.05 eV in VASP at the same structures (root mean square), by 0.2 in a cell four times as large, and by 0.2 with 60% more starts, which moved a mean of six sites by 0.1. Most hardly moved, and a few by 1 eV or more. Those starts moved HSE06's vertical levels by 0.4 eV, and formation energies in both HSE06 and r²SCAN by 0.2, apart from two sites in Si₃N₄. Where we compared them, HSE06's gaps of such cells lay from about 1.5 eV under measured ones (SiO₂ and AlN) to about 1 over (Nb₂O₅), so whether a level near an edge is in a real film's gap isn't settled.", "check_against_measurements": "In HSE06, eleven vertical levels in amorphous oxides were 0.9 eV from measured absorption, photoemission and detrapping energies (root mean square), which misses our bar of 0.6, though an absorption also has the attraction that these leave out. The error in a change was 1.2 eV, against 2.1 for predicting none. HSE06's thermodynamic levels in two silicate glasses failed against redox potentials in melts: under 80% of pairs were in order, and changes were worse than predicting none. A melt compensates each charge and these cells don't, and the errors follow the defect's charge, by about 1 eV for each unit.", "definitions": "A level is the Fermi level at which two relaxed charges are equal in energy, whatever barrier lies between them. A vertical level keeps the atoms of its first charge, and has no attraction between electron and hole. Each method's edges are its own highest filled and lowest empty levels of the same cell with nothing added. They can be tail states, and they and the film's own traps can lie on the miscoordinated atoms that a fast quench leaves. U is the level at which a charge gains an electron less that at which it loses one. It is given only at sites where every carrier is on or beside the defect, and the spin on the Al changes in both steps with no bond between anions made or broken, so its mean needn't be the difference of the mean levels. A carrier counts as spread if under about half of it lies in a sphere of 15 atoms' volume. So small a cell can't hold a shallow, hydrogen-like state. A state with no unpaired electron is spin-restricted. Each method has its own state of each charge, which is the lowest that it found, except that one with a spread carrier has to be 0.7 eV lower to count, and one with a carrier trapped elsewhere 0.5 eV. Charges that weren't tried can be lower, as the film itself can trap further carriers. A bond is any contact within 0.45 Å of the covalent radii's sum that no third atom bridges at over 80°. Formation energies have the Fermi level at the method's own valence edge, and exchange atoms with fcc Al. They leave out what the glass itself gained, where undoing the defect shows a gain. If the Al held all the change, its formal valence would be the charge. An atom's spin or share is that in its Voronoi cell.", "charges_tried": ["+3", "+2", "+1"], "site": "6 of 6", "place_angstrom": [9.89, 1.15, 2.87], "the_host_cells_atoms_by_number_of_bonds_in_r2scan": {"O": {"2": 3, "3": 46, "4": 23}, "Zr": {"5": 1, "6": 15, "7": 19, "8": 1}}, "structure_before_relaxing_made_from_the_r2scan_host": {"lattice_angstrom": [[10.994, 0.081, 0.074], [0.081, 10.905, 0.126], [0.074, 0.126, 11.398]], "positions_angstrom": {"O1": [4.86, 6.27, 2.72], "O2": [1.33, 9.78, 9.16], "O3": [1.56, 4.63, 2.19], "O4": [8.63, 9.08, 5.44], "O5": [1.15, 8.59, 0.86], "O6": [3.17, 3.55, 7.18], "O7": [1.29, 1.63, 1.76], "O8": [3.25, 0.79, 4.55], "O9": [8.78, 1.88, 11.35], "O10": [1.94, 6.89, 8.3], "O11": [4.23, 0.2, 7.14], "O12": [4.74, 4.0, 4.58], "O13": [1.36, 8.25, 5.72], "O14": [10.68, 7.02, 3.38], "O15": [9.12, 9.49, 0.29], "O16": [6.85, 5.17, 5.95], "O17": [9.93, 2.84, 2.06], "O18": [4.96, 5.86, 8.53], "O19": [7.55, 9.6, 9.31], "O20": [2.74, 5.62, 5.71], "O21": [7.05, 10.8, 6.62], "O22": [7.15, 7.21, 10.56], "O23": [6.08, 8.7, 4.34], "O24": [2.41, 1.27, 8.63], "O25": [8.53, 10.79, 3.04], "O26": [8.61, 3.41, 7.22], "O27": [5.68, 0.13, 3.44], "O28": [7.58, 5.42, 1.07], "O29": [0.25, 1.06, 4.26], "O30": [7.29, 3.99, 10.38], "O31": [9.87, 10.48, 9.27], "O32": [3.7, 9.11, 5.3], "O33": [3.99, 8.4, 8.26], "O34": [10.1, 6.32, 1.08], "O35": [4.88, 6.81, 5.82], "O36": [9.74, 4.17, 11.08], "O37": [2.22, 6.03, 0.09], "O38": [5.79, 3.35, 7.77], "O39": [5.4, 1.76, 5.48], "O40": [8.26, 4.4, 3.23], "O41": [3.13, 10.69, 11.05], "O42": [10.56, 3.95, 4.82], "O43": [4.65, 7.76, 10.76], "O44": [3.84, 3.52, 2.21], "O45": [0.65, 4.57, 8.17], "O46": [1.56, 3.14, 10.99], "O47": [7.77, 1.54, 8.84], "O48": [0.28, 0.12, 0.01], "O49": [0.97, 2.34, 6.91], "O50": [8.19, 2.13, 5.07], "O51": [9.76, 0.25, 6.69], "O52": [10.43, 7.45, 10.1], "O53": [6.68, 10.76, 0.66], "O54": [9.17, 5.47, 8.89], "O55": [4.88, 5.27, 11.4], "O56": [10.93, 6.08, 6.26], "O57": [7.51, 7.74, 2.2], "O58": [3.2, 4.48, 9.71], "O59": [2.13, 3.36, 4.54], "O60": [9.99, 8.19, 7.39], "O61": [2.49, 6.91, 3.2], "O62": [8.65, 6.5, 4.8], "O63": [4.62, 2.54, 10.69], "O64": [10.85, 9.64, 4.29], "O65": [10.77, 2.22, 9.39], "O66": [2.59, 9.57, 2.97], "O67": [6.43, 2.47, 2.07], "O68": [5.2, 10.3, 9.78], "O69": [3.85, 0.82, 1.68], "O70": [1.78, 10.8, 6.7], "O71": [5.13, 8.7, 1.71], "O72": [6.96, 8.06, 7.41], "Zr73": [1.81, 3.17, 8.94], "Zr74": [4.86, 4.76, 6.45], "Zr75": [8.81, 6.31, 2.68], "Zr76": [0.59, 2.77, 3.28], "Zr77": [10.78, 2.15, 0.3], "Zr78": [8.27, 11.0, 10.63], "Zr79": [2.06, 10.68, 1.35], "Zr80": [8.59, 9.63, 7.56], "Zr81": [4.85, 0.69, 11.36], "Zr82": [5.99, 8.37, 9.26], "Zr83": [1.09, 4.3, 6.12], "Zr84": [8.92, 3.3, 9.26], "Zr85": [1.01, 6.73, 1.73], "Zr86": [5.31, 10.55, 5.5], "Zr87": [2.97, 1.64, 6.38], "Zr88": [1.74, 10.13, 4.79], "Zr89": [10.83, 6.56, 8.28], "Zr90": [9.38, 0.24, 4.6], "Zr91": [4.16, 8.17, 3.35], "Zr92": [8.58, 4.17, 5.24], "Zr93": [4.9, 2.08, 3.3], "Zr94": [6.91, 7.29, 5.61], "Zr95": [7.09, 1.93, 6.89], "Zr96": [8.93, 6.11, 10.81], "Zr97": [6.99, 9.75, 2.47], "Zr98": [0.28, 0.51, 7.99], "Zr99": [10.95, 9.33, 10.79], "Zr100": [10.35, 7.87, 5.25], "Zr101": [8.01, 3.36, 1.32], "Zr102": [3.33, 10.3, 8.94], "Zr103": [2.94, 4.11, 0.49], "Zr104": [3.01, 7.53, 6.56], "Zr105": [3.26, 4.99, 3.58], "Zr106": [5.44, 4.09, 9.67], "Zr107": [3.37, 6.56, 9.74], "Zr108": [5.81, 6.78, 0.9], "Al109": [9.89, 1.15, 2.87]}}, "gap_in_hse06_ev": 5.24, "gap_in_r2scan_ev": 4.07, "levels": [{"charges": "+3/+2", "above_valence_edge_in_hse06_ev": 4.51, "below_conduction_edge_in_hse06_ev": 0.73, "above_valence_edge_in_r2scan_ev": 3.7}, {"charges": "+2/+1", "above_valence_edge_in_hse06_ev": 4.1, "below_conduction_edge_in_hse06_ev": 1.14, "above_valence_edge_in_r2scan_ev": 3.41}, {"charges": "+3/+1", "above_valence_edge_in_hse06_ev": 4.3, "below_conduction_edge_in_hse06_ev": 0.94, "above_valence_edge_in_r2scan_ev": 3.55}], "vertical_levels": [{"from_charge": "+2", "to_charge": "+3", "above_valence_edge_in_hse06_ev": 2.51, "below_conduction_edge_in_hse06_ev": 2.73}, {"from_charge": "+1", "to_charge": "+2", "above_valence_edge_in_hse06_ev": 2.78, "below_conduction_edge_in_hse06_ev": 2.46}], "u_by_charge_in_hse06_ev": {"+2": -0.41}, "states_in_hse06": [{"charge": "+3", "unpaired_electrons": 0, "lowest_of_the_charges_tried_at_fermi_levels": "below 4.30 eV", "formation_energy_in_r2scan_ev": -9.49, "correction_included_in_hse06_ev": 1.1, "bonds_of_the_added_Al": "O at 1.86, O at 1.88, O at 1.91, O at 1.94, O at 1.94 Å", "unpaired_electrons_tried_in_either_method": [0], "starts": {"HSE06": 1, "r²SCAN": 12}, "largest_force_ev_per_angstrom": 0.015, "relaxed_positions_of_atoms_that_moved_over_0.15_angstrom": {"O4": [8.77, 9.19, 5.44], "O5": [0.73, 8.71, 1.19], "O14": [10.27, 7.57, 3.1], "O15": [9.36, 9.53, 0.55], "O25": [8.75, 10.31, 2.96], "O34": [10.06, 6.1, 1.18], "O61": [2.33, 6.91, 3.2], "O64": [10.94, 9.72, 3.98], "Zr75": [8.66, 6.25, 2.68], "Zr79": [2.18, 10.82, 1.37], "Zr99": [11.1, 9.35, 10.7], "Al109": [10.07, -1.64, 2.18]}}, {"charge": "+2", "unpaired_electrons": 1, "carriers": "on or beside the defect", "formation_energy_in_r2scan_ev": -5.79, "correction_included_in_hse06_ev": 0.61, "bonds_of_the_added_Al": "O at 1.82, O at 1.88, O at 1.95, O at 2.05 Å", "atoms_with_most_spin": [{"atom": "Al109", "spin": 0.4}, {"atom": "Zr79", "spin": 0.2, "from_the_added_atom_angstrom": 3.3, "bonds": "O at 2.01, O at 2.04, O at 2.05, O at 2.13, O at 2.23, O at 2.43 Å"}], "other_minima": [{"uncorrected_energy_over_this_in_hse06_ev": -0.26, "unpaired_electrons": 1, "carriers": "some trapped elsewhere in the film"}], "unpaired_electrons_tried_in_either_method": [1], "starts": {"HSE06": 2, "r²SCAN": 20}, "largest_force_ev_per_angstrom": 0.034, "relaxed_positions_of_atoms_that_moved_over_0.15_angstrom": {"O4": [8.56, 8.97, 5.53], "O14": [10.35, 7.73, 3.01], "O15": [9.44, 9.56, 0.6], "O25": [8.71, 10.37, 3.07], "O27": [5.81, 0.18, 3.5], "O29": [0.09, 1.15, 4.26], "O34": [10.1, 6.11, 1.16], "O48": [0.4, 0.17, -0.15], "Zr78": [8.39, 10.95, 10.72], "Zr90": [9.31, 0.41, 4.71], "Zr97": [6.84, 9.69, 2.52], "Zr99": [11.13, 9.33, 10.67], "Al109": [10.09, -1.4, 2.29]}}, {"charge": "+1", "unpaired_electrons": 0, "carriers": "on or beside the defect", "lowest_of_the_charges_tried_at_fermi_levels": "above 4.30 eV", "formation_energy_in_r2scan_ev": -2.38, "correction_included_in_hse06_ev": 0.24, "bonds_of_the_added_Al": "O at 1.86, O at 1.96, O at 1.96, Zr at 3.06 Å", "other_minima": [{"uncorrected_energy_over_this_in_hse06_ev": -0.12, "unpaired_electrons": 0, "carriers": "some trapped elsewhere in the film"}], "unpaired_electrons_tried_in_either_method": [0, 2], "starts": {"HSE06": 2, "r²SCAN": 32}, "largest_force_ev_per_angstrom": 0.038, "relaxed_positions_of_atoms_that_moved_over_0.15_angstrom": {"O4": [8.45, 8.81, 5.61], "O5": [1.2, 8.53, 0.72], "O13": [1.4, 8.18, 5.57], "O14": [10.4, 7.82, 3.06], "O15": [9.44, 9.6, 0.56], "O25": [8.77, 10.38, 3.12], "O27": [5.84, 0.18, 3.5], "O29": [0.16, 1.22, 4.22], "O34": [10.14, 6.15, 1.17], "O48": [0.41, 0.18, -0.2], "O51": [9.59, 0.35, 6.73], "O64": [10.7, 9.8, 4.83], "O70": [1.64, 10.89, 6.54], "Zr90": [9.41, 0.54, 4.68], "Zr99": [11.12, 9.35, 10.63], "Al109": [10.21, -1.26, 2.2]}}]}